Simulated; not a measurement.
{"formula": "AcAs", "space_group": "Fm-3m", "property": "relaxed structure and formation energy", "method": {"name": "r²SCAN+rVV10", "program": "dft", "known_error": "On compounds with a large volume per atom in our tests, it missed measured formation enthalpies by 0.06 eV per atom and volumes by 1.7% on average."}, "notes": ["A learned potential took the relaxation's first steps, and DFT finished it. No distortion of lower symmetry was looked for, except any that an order of spins or orbitals brings, so the crystal may be unstable against one.", "The values with spin–orbit coupling rest on a further run, with no atom moved. All the others leave it out.", "The hull is built from a list of measured and predicted phases of these elements, in the same method. Most of those were relaxed by a learned potential and then loosely by DFT, which in a few left the potential's cell as it was.", "The formation energy is relative to fcc Ac and grey As.", "Our list of phases has no other structure of this formula, so none was compared.", "Actinium has no stable isotope, so this crystal is radioactive.", "With spin–orbit coupling a gap in r²SCAN+rVV10 is usually too narrow, so it needn't be nearer the real one than the gap without."], "caution": "Some of these results are doubtful; see the notes after them.", "values": {"formation_energy_eV_per_atom": -1.778, "energy_above_hull_meV_per_atom": 0, "cohesive_energy_eV_per_atom": 5.23, "band_gap_eV": 0.29, "gap_is_direct": false, "least_direct_gap_eV": 0.49, "density_g_per_cm3": 7.59, "volume_Å3_per_atom": 33.03, "magnetic_order": "none", "formation_energy_with_spin_orbit_eV_per_atom": -1.776, "band_gap_with_spin_orbit_eV": 0.15, "least_direct_gap_with_spin_orbit_eV": 0.22, "dimensions_of_bonding": 3, "is_polar": false, "nearest_neighbours_Å": {"Ac–As": 3.21}, "neighbours": {"Ac": "6 As at 3.21 Å [AcAs₆ octahedron]", "As": "6 Ac at 3.21 Å"}, "lowest_mixture_of_other_formulas": [{"formula": "Ac4As3", "space_group": "I-43d", "share_of_atoms": 0.7, "formation_energy_eV_per_atom": -1.402, "structure_is_by_analogy": true}, {"formula": "AcAs2", "space_group": "Cc", "share_of_atoms": 0.3, "formation_energy_eV_per_atom": -1.225, "structure_is_by_analogy": true}], "energy_above_that_mixture_meV_per_atom": -429}, "structure": {"cell": {"a": 6.417}, "sites": [["Ac", "4a", 0, 0, 0], ["As", "4b", 0.5, 0.5, 0.5]], "relaxed_in": "r²SCAN+rVV10", "before_relaxation": {"source": "a calculated one, made by putting other elements into a structure from the Materials Project or the Crystallography Open Database and relaxing it with the learned potential PET-OMat", "space_group": "Fm-3m", "cell": {"a": 6.436}, "sites": [["Ac", "4a", 0, 0, 0], ["As", "4b", 0.5, 0.5, 0.5]]}}, "notes_on_the_results": {"notes": ["With a gap as narrow as this crystal's, r²SCAN+rVV10 can put the wrong valley lowest, as it does in Ge.", "Through its 6 As, Ac shares edges with 12 Ac, and corners with 6 Ac (Ac–As–Ac 180°).", "The relaxed crystal is itself among the listed phases, one built by analogy with a form of LaAs.", "No moments survive from a start with parallel spins.", "The band gap is indirect, from Γ to X. The least direct gap lies at X.", "In r²SCAN+rVV10, a gap as narrow as this crystal's is often half the real one, or less."]}, "run_times": {"relaxation_and_ground_state": ["The learned potential PET-MAD, first guess at the structure, which DFT may not use (2 atoms): 13 s on 4 vCPUs (AMD EPYC).", "r²SCAN+rVV10 single point, 6 runs (2 atoms): from 2 s (6×6×6 k-mesh, spin-polarised, light settings) to 11 s (12×12×12 k-mesh) on 4 vCPUs, summing to 38 s.", "r²SCAN+rVV10 relaxation (2 atoms, 7×7×7 k-mesh, 7 steps): 19 s on 4 vCPUs (Intel Xeon 6975P-C).", "r²SCAN+rVV10 single point with band energies, 4 runs (2 atoms, 7×7×7 k-mesh): from 4 s (bands at 6 k-points) to 11 s (bands at 72 k-points) on 4 vCPUs (Intel Xeon), summing to 25 s.", "r²SCAN+rVV10+SOC single point with band energies, 2 runs (2 atoms, 6×6×6 k-mesh): 19 s (bands at 8 k-points) and 42 s (with a search for the band edges over many further k-points) on 4 vCPUs (Intel Xeon).", "Together these used 10 vCPU-minutes."]}}